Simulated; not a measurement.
{"formula": "LuBr2Cl", "space_group": "C2/m", "property": "band gap", "method": {"name": "HSE06, without phonons or spin–orbit coupling, but for the values that name the coupling", "program": "dft"}, "notes": ["Coordinates of k are in the reciprocal axes of the conventional cell."], "values": {"band_gap_eV": 5.22, "gap_type": "indirect", "valence_top_at": "zone-boundary point k = (0, 1, 0)", "conduction_bottom_at": "zone-boundary point k = (0.5, 0.5, −0.5)", "least_direct_gap_eV": 5.27, "least_direct_gap_at": "zone-boundary point k = (0, 1, 0)", "band_gap_with_spin_orbit_eV": 5.17}, "structure": {"cell": {"a": 6.908, "b": 11.628, "c": 6.676, "beta": 109.54}, "sites": [["Lu", "4g", 0, 0.1647, 0], ["Br", "8j", 0.2454, 0.172, 0.7523], ["Cl", "4i", 0.2109, 0, 0.2329]], "relaxed_in": "r²SCAN+rVV10", "starting_structure": "a calculated one, made by putting other elements into a structure from the Materials Project or the Crystallography Open Database and relaxing it with the learned potential PET-OMat"}, "ground_state": {"method": "r²SCAN+rVV10", "program": "dft", "energy_above_hull_meV_per_atom": 4, "band_gap_eV": 4.43, "magnetic_order": "none"}, "notes_on_the_results": {"notes": ["The gap with spin–orbit coupling is HSE06's, less the 0.05 eV that the coupling takes from the gap in r²SCAN on this structure."], "on_the_method": {"known_error": "In our tests on ten ionic halides to which it gave 4 to 6 eV, HSE06 was 1.1 to 2.6 eV narrower than the measured band gap."}}, "run_times": {"this_property": ["HSE06 single point with band energies (8 atoms, 3×3×3 k-mesh, bands at 5 k-points): 12 s on 16 vCPUs (Intel Xeon).", "r²SCAN single point, 2 runs (8 atoms): 9 s (36 k-points) and 21 s (180 k-points) on 4 vCPUs (Intel Xeon).", "r²SCAN single point with band energies, 2 runs (8 atoms, 36 k-points): 9 s (bands at 13 k-points) and 21 s (bands at 68 k-points) on 4 vCPUs (Intel Xeon).", "r²SCAN+SOC single point with band energies (8 atoms, 36 k-points, with a search for the band edges over many further k-points): 12 s on 16 vCPUs (Intel Xeon).", "Together these used 10 vCPU-minutes.", "Of these, the runs added for a study of the band edges with spin–orbit coupling (methods run: r²SCAN, r²SCAN+SOC) used 7.2 vCPU-minutes.", "A calculation may also rest on runs that weren't added for it."]}}